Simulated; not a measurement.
{"formula": "Y4InN2S", "space_group": "P-6m2", "property": "plasma frequency and Fermi velocity", "method": {"name": "r²SCAN", "program": "The DFT code and BoltzTraP2 26.3.1", "known_error": "In our tests on 28 metals, its plasma frequencies missed the measured ones by 13% in the median and were mostly too high, most of all in the magnets Fe and FeSn, at 1.7 and 2.6 times the measured."}, "notes": ["BoltzTraP2 interpolated the bands from 762 irreducible k-points. The sums over the Fermi surface are at 300 K, without spin–orbit coupling. The plasma frequency is Drude's, unscreened. All electrons are taken to have one mean free path λ, which isn't calculated. Correlations that make electrons heavier are left out."], "values": {"plasma_frequency_eV": 3.47, "rms_fermi_velocity_1e5_m_per_s": 4.65, "resistivity_times_mean_free_path_1e-16_ohm_m2": 19.5, "lowest_plasma_frequency_eV": 1.36, "highest_plasma_frequency_eV": 4.14, "resistivity_times_mean_free_path_along_best_axis_1e-16_ohm_m2": 13.8, "resistivity_times_mean_free_path_along_worst_axis_1e-16_ohm_m2": 121}, "structure": {"cell": {"a": 3.579, "c": 14.119}, "sites": [["Y", "2g", 0, 0, 0.3669], ["Y", "2h", "1/3", "2/3", 0.1805], ["In", "1a", 0, 0, 0], ["N", "2i", "2/3", "1/3", 0.2765], ["S", "1d", "1/3", "2/3", 0.5]], "relaxed_in": "r²SCAN", "starting_structure": "a calculated one from the Open Quantum Materials Database"}, "ground_state": {"method": "r²SCAN", "program": "dft", "energy_above_hull_meV_per_atom": 63, "magnetic_order": "none"}, "notes_on_the_results": {"notes": ["The plasma frequency is 4.14 eV in the ab plane and 1.36 along c, with a root mean square of 3.47. On their own k-mesh, these sums have 0.42 states per eV and atom at the Fermi level.", "The resistivity times λ is 13.8 × 10⁻¹⁶ Ω m² in the ab plane and 121 along c, with a harmonic mean of 19.5."]}, "run_times": {"this_property": ["r²SCAN single point with band energies, 2 runs (8 atoms, 363 k-points): 15 s (bands at 63 k-points) and 20 s (bands at 111 k-points) on 4 vCPUs (AMD EPYC).", "r²SCAN single point with band energies, 5 runs (8 atoms, 363 k-points): from 9 s (bands at 280 k-points) to 19 s (bands at 762 k-points) on 16 vCPUs (AMD EPYC), summing to 65 s.", "BoltzTraP2, band interpolation and Boltzmann transport, 4 runs (8 atoms, 3 bands): from 3 s (63 irreducible k-points) to 7 s (762 irreducible k-points) on 4 vCPUs (Intel Xeon), summing to 17 s.", "Together these used 21 vCPU-minutes."]}}